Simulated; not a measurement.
{"formula": "HfIn2", "space_group": "Cmcm", "property": "orbital make-up of the electronic states", "method": {"name": "r²SCAN, with Löwdin's projections of the states", "program": "our DFT code", "known_error": "In our tests on 61 crystals, our DFT code and VASP agreed within 0.05 eV on a centre and 1 point on a share nine times in ten, but another choice of orbitals often changes a share by 10 to 60% of itself, and typically moves a centre by 0.1 eV, or by 0.3 for an early metal's d and 0.7 for a metal's p."}, "notes": ["Our DFT code projects the states on free atoms' orbitals, made orthogonal by Löwdin's method, and our own script averages over energy, so counts and shares are approximate.", "A shell's centre is the mean energy of the middle 80% of its filled states, over all its element's atoms, and its marks are the means around their 10% and 90% points. Its count includes its share of the bonds, so a formally empty shell has one too.", "Energies are from the Fermi level, and states are counted down to −17 eV. A shell may have gaps between its marks, so its centre is a mean and needn't be a level. Weight in a distant band can pull a mark far out, and the centre too.", "Densities of states are of both spins, and are converged to about 5%, except beside narrow peaks and in dips. Those at the Fermi level are averaged over about 0.1 eV, so beside a steep edge they take in its tail.", "The rest of the states lies in shells that aren't named, such as most elements' outer s, or in no orbital, as between the atoms. Most metals' empty p shells aren't projected on, so their neighbours' counts and shares take in part of that weight.", "These states are calculated without spin–orbit coupling, which would split Hf 5d and In 5p."], "caution": "The crystal's structure or ground state is in some doubt; see the notes after the results.", "structure": {"cell": {"a": 4.37, "b": 14.688, "c": 4.149}, "sites": [["Hf", "4c", 0, 0.0837, 0.25], ["In", "4c", 0, 0.4275, 0.25], ["In", "4c", 0, 0.7495, 0.25]], "relaxed_in": "r²SCAN", "starting_structure": "a calculated one from the Alexandria database"}, "values": {"filled_shells": {"Hf 5d": {"electrons_per_atom": 3.1, "centre_eV": -1.79, "lower_mark_eV": -5.4, "upper_mark_eV": -0.3}, "In 5s": {"electrons_per_atom": 1.0, "centre_eV": -5.67, "lower_mark_eV": -8.8, "upper_mark_eV": -1.9}, "In 5p": {"electrons_per_atom": 2.1, "centre_eV": -3.17, "lower_mark_eV": -7.5, "upper_mark_eV": -0.7}}, "states_at_the_fermi_level_per_eV_per_atom": 0.58, "mean_states_per_eV_per_atom_in_ranges_from_the_fermi_level": {"−1.5 to 0 eV": 0.68, "−0.3 to 0 eV": 0.61, "0 to 0.3 eV": 0.51, "0 to 1.5 eV": 0.42}, "shares_at_the_fermi_level_percent": {"Hf 5d": 59, "In 5p": 31, "In 5s": 6, "the rest": 4}, "states_at_the_fermi_level_per_eV_per_atom_of_its_element": {"Hf 5d": 1.03, "In 5s": 0.055, "In 5p": 0.27}}, "ground_state": {"method": "r²SCAN", "program": "our DFT code", "energy_above_hull_meV_per_atom": 75, "magnetic_order": "none"}, "notes_on_the_results": {"notes": ["Within 1.5 eV of the Fermi level the density of states, per eV and atom and averaged over about 0.1 eV, is highest (0.85) at the lower end of that range. Within 1.5 eV of the Fermi level it is lowest (0.33) at +0.90 eV.", "The remaining notes are on the crystal's structure and ground state.", "Another structure of this formula, one built by analogy with a form of ZrIn₂, in space group I4_1/amd, lies 46 meV per atom below the crystal."]}, "run_times": {"this_property": ["Our DFT code, r²SCAN single point with density of states (6 atoms, 9×9×9 k-mesh, 16×16×16 k-mesh for the density of states): 37 s on 16 vCPUs (Intel Xeon)."]}}